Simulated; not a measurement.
{"formula": "SrRu2BP", "space_group": "I4mm", "property": "relaxed structure and formation energy", "method": {"name": "r²SCAN", "program": "dft", "known_error": "On compounds other than oxides and halides in our tests, it missed measured formation enthalpies by 0.06 eV per atom and volumes by 1.6% on average. Its competing phases and elements may have used any of our builds. Put on one zero, their energies agreed within 0.13 meV per atom in nine of ten, but about one magnetic run in fifty ended in another state."}, "notes": ["A learned potential took the relaxation's first steps, and DFT finished it. No distortion of lower symmetry was looked for, except any that an order of spins or orbitals brings, so the crystal may be unstable against one.", "The hull is built from a list of measured and predicted phases of these elements, in the same method. Most of those were relaxed by a learned potential and then loosely by DFT, which in a few left the potential's cell as it was.", "In our tests the cohesive energies of 22 transition metals missed by 0.4 eV per atom on average, and a compound carries its elements' errors in proportion.", "The states at the Fermi level are averaged over about 0.1 eV.", "Our list of phases has no other structure of this formula, so none was compared."], "structure": {"cell": {"a": 4.021, "c": 10.746}, "sites": [["Sr", "2a", 0, 0, 0], ["Ru", "4b", 0, 0.5, 0.2416], ["B", "2a", 0, 0, 0.6781], ["P", "2a", 0, 0, 0.3416]], "relaxed_in": "r²SCAN", "before_relaxation": {"source": "a calculated one from the Open Quantum Materials Database", "space_group": "I4mm", "cell": {"a": 4.047, "c": 10.748}, "sites": [["Sr", "2a", 0, 0, 0], ["Ru", "4b", 0, 0.5, 0.2412], ["B", "2a", 0, 0, 0.677], ["P", "2a", 0, 0, 0.3431]]}}, "values": {"formation_energy_eV_per_atom": -0.733, "energy_above_hull_meV_per_atom": 0, "cohesive_energy_eV_per_atom": 5.53, "band_gap_eV": 0.0, "states_at_fermi_level_per_eV_per_atom": 0.22, "unenhanced_sommerfeld_coefficient_mJ_per_K2_per_mol_of_atoms": 0.51, "density_g_per_cm3": 6.34, "volume_Å3_per_atom": 17.37, "magnetic_order": "none", "dimensions_of_bonding": 3, "is_polar": true, "nearest_neighbours_Å": {"Ru–B": 2.12, "Ru–P": 2.28, "Sr–Ru": 3.28}, "neighbours": {"Sr": "8 Ru (4 at 3.28 and 4 at 3.43 Å), 5 P (4 at 3.31 and 1 at 3.67 Å), 5 B (4 at 3.43 and 1 at 3.46 Å) and 4 Sr at 4.02 Å", "Ru": "2 B at 2.12 Å, 2 P at 2.28 Å, 4 Ru at 2.84 Å and 4 Sr (2 at 3.28 and 2 at 3.43 Å)", "B": "4 Ru at 2.12 Å and 5 Sr (4 at 3.43 and 1 at 3.46 Å)", "P": "4 Ru at 2.28 Å and 4 Sr at 3.31 Å"}, "lowest_mixture_of_other_formulas": [{"formula": "Sr2Ru7B8", "space_group": "P4_2/m", "share_of_atoms": 0.425, "formation_energy_eV_per_atom": -0.43, "structure_is_from": "the Materials Project"}, {"formula": "SrRu2P2", "space_group": "I4/mmm", "share_of_atoms": 0.375, "formation_energy_eV_per_atom": -1.045, "structure_is_from": "the Materials Project"}, {"formula": "Sr3P2", "space_group": "I-42d", "share_of_atoms": 0.125, "formation_energy_eV_per_atom": -1.259, "structure_is_from": "the Materials Project"}, {"formula": "Ru", "share_of_atoms": 0.075}], "energy_above_that_mixture_meV_per_atom": -1}, "notes_on_the_results": {"notes": ["Through its 5 P, Sr shares edges with 4 Sr, and corners with 12 Sr (Sr–P–Sr 118 to 121°). That count leaves out Ru and B.", "The formation energy is relative to fcc Sr (ferromagnetic in r²SCAN, unlike the real metal; the moments lower that metal by about 8 meV per Sr atom), hcp Ru, α-rhombohedral B and black P (measured enthalpies usually start from red P or else from white P, which lies higher).", "No lower state came from starting with parallel spins.", "Its electrons could fill whole bands, but these overlap the next by at least 0.90 eV."]}, "run_times": {"relaxation_and_ground_state": ["The learned potential PET-MAD, first guess at the structure, which DFT may not use (5 atoms): 26 s on 4 vCPUs (AMD EPYC).", "r²SCAN single point, 5 runs (5 atoms): from 5 s (128 k-points, spin-polarised) to 9 s (400 k-points, spin-polarised, light settings) on 4 vCPUs (AMD EPYC), summing to 37 s.", "r²SCAN relaxation (5 atoms, 512 k-points, 6 steps): 14 s on 4 vCPUs (AMD EPYC).", "r²SCAN single point with band energies (5 atoms, 512 k-points, bands at 210 k-points): 18 s on 4 vCPUs (AMD EPYC).", "Together these used 6.3 vCPU-minutes."]}}